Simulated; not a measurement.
{"formula": "K2TlPuO6", "space_group": "Fm-3m", "property": "phonon spectrum", "method": {"name": "harmonic phonons by finite displacements in r²SCAN", "program": "Our DFT code for the forces and phonopy 4.13 for the interpolation, with our own scripts for the force constants and sums", "known_error": "In our tests of r²SCAN, 11 of 136 crystals with a measured structure had an imaginary mode, and in 7 crystals whose lowest mode was at 20i to 73i cm⁻¹, VASP's lay within 9 cm⁻¹ of it."}, "notes": ["The force constants are from frozen waves at 4 distinct wavevectors, on a superlattice that is at least 11 Å across.", "Its magnetic state has less symmetry than its space group, as has any distortion that comes with it, which can split modes, and where it makes two kinds of one named point, the softer is listed.", "The LO–TO splitting is from Born charges and ε∞ found by perturbation theory in our DFT code with PBEsol+U, on the crystal as relaxed in PBEsol+U, with a U of 4 eV on Pu, so the longitudinal modes and the highest frequency are less sure than the rest.", "The zone's boundary is listed only where a wave doubles the cell.", "The dispersion's lines are in the reciprocal axes of the conventional cell, and run from Γ up to the wave that doubles the primitive cell. A point with * is interpolated, which is least sure for the lowest branches, and can make a real mode imaginary. At ζ = 0 the longitudinal modes have their shift for that direction. The moments make some equivalent directions unlike. Each line is only one of those, and its indices don't say which.", "A negative frequency is an imaginary one.", "The vibrations are calculated without spin–orbit coupling, which can shift them with such heavy atoms.", "We haven't tested the vibrations of any compound of Np, Pu, Am or Cm against measurement.", "The remaining notes are on the crystal's structure and ground state.", "A partly filled 5f shell has several states in r²SCAN, and a calculation can end in one that is up to 0.1 eV per atom above the lowest, with another gap and another ranking of the magnetic orders.", "r²SCAN puts the filled 5f levels of plutonium too high and the empty ones too low, so the real gap may be much wider than r²SCAN's, as it was by 1.5 to 2 eV in our tests of three dioxides.", "With spin–orbit coupling a gap in r²SCAN is usually too narrow, so it needn't be nearer the real one than the gap without.", "r²SCAN can choose the wrong magnetic order, or give one to a crystal that really has none."], "caution": "Some of these results are doubtful; see the notes after them.", "values": {"has_imaginary_modes": true, "most_imaginary_frequency_cm-1": -23, "most_imaginary_at": "Γ", "highest_frequency_cm-1": 725, "optical_frequencies_at_gamma_cm-1": [-23, -21, -21, 123, 123, 123, 128, 128, 128, 151, 151, 151, 155, 163, 232, 233, 233, 283, 283, 284, 328, 328, 329, 582, 582, 582, 725], "frequencies_at_zone_boundary_cm-1": {"X": [19, 66, 66, 89, 112, 112, 112, 114, 114, 136, 148, 149, 149, 154, 161, 161, 243, 243, 246, 278, 278, 288, 288, 306, 344, 579, 579, 584, 614, 700], "L": [77, 78, 84, 84, 92, 107, 109, 109, 114, 128, 128, 136, 136, 137, 154, 217, 245, 245, 286, 286, 299, 299, 320, 330, 433, 433, 473, 475, 713, 722]}, "dispersion_cm-1": {"(ζ, 0, 0)": {"ζ = 0": [-23, -21, -21, 0, 0, 0, 123, 123, 128, 128, 128, 128, 151, 151, 155, 163, 184, 232, 233, 234, 283, 284, 299, 328, 328, 329, 582, 582, 699, 725], "ζ = 1/2*": [8, 46, 48, 95, 95, 97, 118, 118, 119, 119, 120, 130, 148, 152, 159, 159, 236, 236, 241, 281, 281, 288, 312, 313, 335, 413, 579, 580, 666, 721], "ζ = 1": [21, 66, 66, 89, 112, 112, 112, 114, 114, 136, 149, 149, 154, 154, 161, 161, 243, 243, 247, 277, 278, 288, 288, 306, 343, 579, 579, 585, 616, 702]}, "(ζ, ζ, 0)": {"ζ = 0": [-23, -21, -21, 0, 0, 0, 123, 123, 128, 128, 128, 128, 151, 151, 155, 163, 184, 232, 233, 234, 283, 284, 299, 328, 328, 329, 582, 582, 699, 725], "ζ = 1/2*": [63, 73, 88, 94, 100, 105, 111, 113, 114, 115, 121, 127, 139, 156, 160, 226, 239, 254, 270, 279, 301, 304, 308, 327, 357, 434, 475, 577, 694, 717], "ζ = 1": [19, 66, 66, 89, 112, 112, 112, 114, 114, 136, 148, 149, 149, 154, 161, 161, 243, 243, 246, 278, 278, 288, 288, 306, 344, 579, 579, 584, 614, 700]}, "(ζ, ζ, ζ)": {"ζ = 0": [-23, -21, -21, 0, 0, 0, 123, 123, 128, 128, 128, 128, 151, 151, 155, 163, 182, 232, 233, 234, 283, 284, 297, 328, 328, 329, 582, 582, 700, 725], "ζ = 1/4*": [43, 44, 59, 59, 60, 80, 117, 121, 121, 124, 124, 124, 144, 145, 175, 226, 239, 241, 247, 248, 307, 313, 314, 320, 320, 331, 553, 554, 706, 724], "ζ = 1/2": [77, 78, 84, 84, 92, 107, 109, 109, 114, 128, 128, 136, 136, 137, 154, 217, 245, 245, 286, 286, 299, 299, 320, 330, 433, 433, 473, 475, 713, 722]}}, "density_of_states": {"bin_width_cm-1": 40, "percent_of_modes": [1, 9, 21, 17, 2, 5, 10, 12, 5, 1, 1, 1, 2, 2, 3, 0, 1, 4, 1], "percent_imaginary": 0.1}, "mean_frequency_cm-1": null, "zero_point_energy_meV_per_atom": null, "vibrational_entropy_J_per_K_mol_atoms": null, "isochoric_heat_capacity_J_per_K_mol_atoms": null}, "structure": {"cell": {"a": 8.463}, "sites": [["K", "8c", 0.25, 0.25, 0.25], ["Tl", "4a", 0, 0, 0], ["Pu", "4b", 0.5, 0.5, 0.5], ["O", "24e", 0.2643, 0, 0]], "relaxed_in": "r²SCAN", "starting_structure": "a calculated one from the Alexandria database"}, "ground_state": {"method": "r²SCAN", "program": "our DFT code", "energy_above_hull_meV_per_atom": 9, "magnetic_order": "antiferromagnetic"}, "notes_on_the_results": {"notes": ["There are imaginary modes at 1 of the 4 wavevectors that were calculated. The lowest calculated mode is 23i cm⁻¹ at Γ. It has 100% of its kinetic energy on O. O moves furthest. So the crystal would probably distort at 0 K, unless zero-point motion prevents it. Heat can make such a structure stable, which harmonic phonons can't show.", "The optical frequencies at Γ are without the shift of the longitudinal modes, which takes none above the highest.", "The sums over the modes don't count as values, since they need every mode to be real. With every imaginary mode taken as a real one of the same size, the sums over the zone give a mean frequency of 247 cm⁻¹, a zero-point energy of 45.9 meV per atom, and at 298 K an entropy of 28.7 and a heat capacity of 21.5 J/(K·mol of atoms). The lowest gap in the spectrum runs from 585 to 614 cm⁻¹.", "The forces are those of its calculated antiferromagnetic order at 0 K.", "The remaining notes are on the crystal's structure and ground state.", "The ground state's moments on plutonium are the spins alone, without the orbital moments that spin–orbit coupling brings. The real moments on plutonium, and their order, may be quite different, or they may vanish."]}, "run_times": {"this_property": ["Our DFT code, r²SCAN single point (20 atoms, 108 k-points, spin-polarised): 1.9 min on 4 vCPUs (Intel Xeon).", "Our DFT code, r²SCAN single point, 29 runs (spin-polarised): from 85 s (20 atoms, 108 k-points) to 12 min (40 atoms, 54 k-points) on 16 vCPUs, summing to 1.9 h.", "Our DFT code, PBEsol+U single point, 5 runs (20 atoms, spin-polarised): from 14 s (3×3×3 k-mesh, light settings) to 61 s (108 k-points) on 4 vCPUs, summing to 2.4 min.", "Our DFT code, PBEsol+U search for the lowest filling of the orbitals, 2 runs (20 atoms, 8 k-points, spin-polarised, light settings): 5 to 19 s each on 4 vCPUs (Intel Xeon).", "Our DFT code, PBEsol+U relaxation (20 atoms, 36 k-points, spin-polarised, 13 steps): 4.4 min on 4 vCPUs (Intel Xeon).", "Our DFT code, PBEsol+U single point with band energies, 3 runs (20 atoms, 108 k-points, spin-polarised): from 11 s (bands at 27 k-points) to 40 s (bands at 18 k-points) on 16 vCPUs, summing to 79 s.", "Our DFT code, PBEsol+U DFPT permittivity and Born charges with their ground state (20 atoms, 72 k-points, 144-point k-mesh for the field's response in a reduced basis, spin-polarised): 6.8 min on 16 vCPUs (Intel Xeon).", "phonopy, phonon spectrum and thermal properties from given force constants (10 atoms): 4 s on 4 vCPUs (AMD EPYC).", "phonopy, phonon density of states from given force constants (10 atoms): 3 s on 4 vCPUs (AMD EPYC).", "phonopy, phonon dispersion from given force constants (10 atoms): 1 s on 4 vCPUs (AMD EPYC).", "Together these used 33 vCPU-hours."]}}